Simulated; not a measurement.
{"formula": "FeNb3Se10", "space_group": "Pm", "property": "plasma frequency and Fermi velocity", "method": {"name": "r²SCAN+rVV10", "program": "The DFT code and BoltzTraP2 26.3.1", "known_error": "In our tests on 28 metals, its plasma frequencies missed the measured ones by 13% in the median and were mostly too high, most of all in the magnets Fe and FeSn, at 1.7 and 2.6 times the measured."}, "notes": ["BoltzTraP2 interpolated the bands from 1404 irreducible k-points. The sums over the Fermi surface are at 300 K, without spin–orbit coupling. The plasma frequency is Drude's, unscreened. All electrons are taken to have one mean free path λ, which isn't calculated. Correlations that make electrons heavier are left out.", "These are the figures of the magnetic order that is given, and can change much with that order.", "The remaining notes are on the crystal's structure and ground state.", "Without a U, r²SCAN+rVV10 can turn an insulating sulfide or selenide with moments into a metal, as r²SCAN did GaV₄S₈ in our tests, though most such metals had no gap in HSE06 either.", "r²SCAN+rVV10 can give a metal moments that are too large, or that the real one lacks, and can choose the wrong order."], "caution": "Some of these results are doubtful; see the notes after them.", "structure": {"cell": {"a": 9.205, "b": 3.506, "c": 10.568, "beta": 115.05}, "sites": [["Fe", "1a", 0, 0, 0], ["Nb", "1a", 0.2751, 0, 0.5551], ["Nb", "1b", 0.0925, 0.5, 0.8252], ["Nb", "1b", 0.8316, 0.5, 0.2777], ["Se", "1a", 0.0475, 0, 0.2852], ["Se", "1a", 0.3084, 0, 0.8247], ["Se", "1a", 0.5988, 0, 0.149], ["Se", "1a", 0.7084, 0, 0.3954], ["Se", "1a", 0.8706, 0, 0.7378], ["Se", "1b", 0.059, 0.5, 0.5498], ["Se", "1b", 0.2094, 0.5, 0.0832], ["Se", "1b", 0.391, 0.5, 0.4325], ["Se", "1b", 0.5112, 0.5, 0.6775], ["Se", "1b", 0.8059, 0.5, 1.0082]], "relaxed_in": "r²SCAN+rVV10", "starting_structure": "a calculated one from the Materials Project"}, "values": {"plasma_frequency_eV": 1.54, "rms_fermi_velocity_1e5_m_per_s": 2.62, "resistivity_times_mean_free_path_1e-16_ohm_m2": 58.6, "lowest_plasma_frequency_eV": 0.43, "highest_plasma_frequency_eV": 2.53, "resistivity_times_mean_free_path_along_best_axis_1e-16_ohm_m2": 22.3, "resistivity_times_mean_free_path_along_worst_axis_1e-16_ohm_m2": 504, "spin_polarisation_of_current_percent": 18}, "ground_state": {"method": "r²SCAN+rVV10", "program": "dft", "energy_above_hull_meV_per_atom": 17, "magnetic_order": "ferrimagnetic", "kind_of_order_is_decided_in_this_method": false}, "notes_on_the_results": {"notes": ["The plasma frequency is 2.53 eV along b, 0.75 at 7° from a and 0.43 at 7° from the normal to the ab plane, with a root mean square of 1.54.", "The resistivity times λ is 22.3 × 10⁻¹⁶ Ω m² along b, 224 at 12° from a and 504 at 12° from the normal to the ab plane, with a harmonic mean of 58.6.", "The mean plasma frequency is 1.19 eV for the majority spin and 0.99 eV for the minority spin, which add in squares. In these sums the two spins have 0.21 and 0.09 states per eV and atom, with root-mean-square velocities of 2.39 and 3.11 × 10⁵ m/s. With one relaxation time, the current's spin polarisation is 18%, in favour of the majority spin.", "Its free electrons move almost only along one direction. Such a metal often opens a gap by a Peierls distortion, which needs a larger cell or less symmetry than the relaxation allows.", "The remaining notes are on the crystal's structure and ground state.", "The magnetic order is undecided, since the lowest states are too close to rank with confidence."]}, "run_times": {"this_property": ["r²SCAN+rVV10 single point with band energies, 9 runs (14 atoms, 280 k-points, spin-polarised): from 86 s (bands at 78 k-points) to 2.8 min (bands at 320 k-points) on 16 vCPUs (AMD EPYC), summing to 21 min.", "BoltzTraP2, band interpolation and Boltzmann transport, 4 runs (14 atoms, 11 bands): from 3 s (78 irreducible k-points) to 9 s (1,404 irreducible k-points) on 4 vCPUs (AMD EPYC), summing to 19 s.", "Together these used 5.6 vCPU-hours."]}}